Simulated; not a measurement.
{"formula": "Rb2MoCl2F4", "space_group": "C2/m", "property": "a calculation that gave no result", "of": {"calculation": "magnetocrystalline anisotropy", "settings": {"functional": "r2SCAN", "self-consistent": false}}, "method": {"name": "magnetocrystalline anisotropy, for the crystal as relaxed in r²SCAN+U (U = 2.7 eV on Mo)", "program": "dft"}, "notes": ["The remaining notes are on the crystal's structure and ground state.", "The gap in r²SCAN+U may be too narrow, but a U on Mo or W can also open a gap in a crystal that is really a metal.", "r²SCAN+U can choose the wrong magnetic order, or give one to a crystal that really has none."], "caution": "The crystal's structure or ground state is in some doubt; see the notes after the results.", "structure": {"cell": {"a": 12.188, "b": 6.234, "c": 5.16, "beta": 93.24}, "sites": [["Rb", "4i", 0.3597, 0, 0.3432], ["Mo", "2a", 0, 0, 0], ["Cl", "4i", 0.1828, 0, 0.8226], ["F", "8j", 0.0487, 0.2255, 0.2389]], "relaxed_in": "r²SCAN+U (U = 2.7 eV on Mo)", "starting_structure": "a calculated one, made by putting other elements into a structure from the Materials Project or the Crystallography Open Database and relaxing it with the learned potential PET-OMat"}, "ground_state": {"method": "r²SCAN+U", "program": "dft", "energy_above_hull_meV_per_atom": 0, "magnetic_order": "antiferromagnetic", "kind_of_order_is_decided_in_this_method": false}, "notes_on_the_results": {"notes": ["The anisotropy is not settled, since second variation couldn't be solved, and self-consistent runs alone aren't made for an order of so low a symmetry. The finest k-mesh has 30 points, with a smearing of 0.05 eV.", "The remaining notes are on the crystal's structure and ground state.", "The magnetic order is undecided, since the lowest states are too close to rank with confidence.", "The gap depends on the order: in r²SCAN+U and on the same k-points, another state, with a net moment of 2.0 μB per formula unit, has a gap that is 0.12 eV narrower."]}, "run_times": {"this_calculation": ["r²SCAN single point with force-theorem magnetic anisotropy, stopped by an error (18 atoms, 30 k-points, spin-polarised): 43 s on 16 vCPUs (Intel Xeon).", "r²SCAN single point (18 atoms, 30 k-points, spin-polarised): 49 s on 4 vCPUs (Intel Xeon).", "pymatgen, Ewald sums of magnetic dipoles: 1 s on 4 vCPUs (Intel Xeon).", "Together these used 15 vCPU-minutes."]}}